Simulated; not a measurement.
{"formula": "EuMg2Sb2", "space_group": "P-3m1", "property": "relaxed structure and ground state", "method": {"name": "r²SCAN+D4", "program": "dft", "in_general": "The crystal is relaxed with density functional theory in a plane-wave PAW code, using r²SCAN+D4, with spin. That is r²SCAN, a meta-GGA functional, with the D4 correction for dispersion forces. DFT starts from a learned potential's guess (PET-MAD or PET-OMat) where that lies near the starting structure, and from the starting structure too where the guess goes far. A few collinear magnetic orders are tried wherever a moment survives, and the relaxation keeps the starting symmetry unless such an order lowers it. All this is at 0 K, for perfectly ordered crystals, without zero-point energy, spin–orbit coupling or a Hubbard U. D4 adds an attraction between pairs of atoms, whose strength goes by their elements, their numbers of neighbours and their estimated charges, and a term for triples. For many elements the pairs' strength can change abruptly with the number of neighbours, which put steps of up to 40 meV per atom in the energies of their measured crystals as we scaled the cells. Such steps turned up with Be, Na, Mg, K, Ca, Cr, Mn, Fe, Co, Ni, Rb, Sr, Tc, Ru, Pd, In, Sn, Cs, Ba, Eu, Re, Os, Tl and Pb, though seldom with some of them. Smaller ones, of up to about 7 meV per atom, also turned up with some of the other elements, most often Mo and W.", "caveats": ["r²SCAN can make the volume of a compound of divalent Eu 5% too small. It also binds trivalent Eu too weakly, by about 0.6 eV for each Eu atom beyond its usual error, in our test against measurement."]}, "notes": ["r²SCAN can make the volume of a compound of divalent Eu 5% too small. It also binds trivalent Eu too weakly, by about 0.6 eV for each Eu atom beyond its usual error, in our test against measurement.", "The dispersion term of r²SCAN+D4 can change abruptly with an atom's number of neighbours. As we scaled measured crystals' cells, this put steps of up to 29 meV per atom in the energies of some with Mg, and of up to 4 meV per atom in the energies of some with Eu. We didn't check this crystal or its elements' references for such a step. One could make its cell and energy wrong."], "caution": "Some of these results are doubtful; see the notes after them.", "values": {"volume_Å3_per_atom": 29.17, "density_g_per_cm3": 5.06, "formation_energy_eV_per_atom": -0.928, "band_gap_eV": 0.16, "least_direct_gap_eV": 0.28, "magnetic_order": "antiferromagnetic", "net_spin_moment_μB_per_formula_unit": 0.0, "largest_atomic_spin_moment_μB": 6.92}, "structure": {"cell": {"a": 4.686, "c": 7.672}, "sites": [["Eu", "1a", 0, 0, 0], ["Mg", "2d", "1/3", "2/3", 0.3698], ["Sb", "2d", "1/3", "2/3", 0.7478]], "relaxed_in": "r²SCAN+D4", "starting_structure": "a measured one from the Crystallography Open Database", "before_relaxation": {"space_group": "P-3m1", "cell": {"a": 4.695, "c": 7.724}, "sites": [["Eu", "1a", 0, 0, 0], ["Mg", "2d", "1/3", "2/3", 0.3692], ["Sb", "2d", "1/3", "2/3", 0.7471]]}}, "measured": ["Measured at an unlisted temperature: a = 4.695 Å and c = 7.724 Å (Zeitschrift für Naturforschung B 57, 1270, 2002; COD 7222675). The relaxed volume is 1.1% smaller. In the measured cell, the relaxed fractional coordinates put every atom within 0.01 Å of its measured place."], "notes_on_the_results": {"notes": ["Relaxed EuMg₂Sb₂: space group P-3m1, 5 atoms in the primitive cell, 29.17 Å³ per atom, 5.06 g/cm³", "Neighbours: Eu has 6 Sb at 3.33 Å and 6 Mg at 3.92 Å. Mg has 4 Sb (3 at 2.85 and 1 at 2.90 Å), 3 Mg at 3.36 Å and 3 Eu at 3.92 Å. Sb has 4 Mg (3 at 2.85 and 1 at 2.90 Å) and 3 Eu at 3.33 Å.", "Formation energy: −0.928 eV per atom, from distorted bcc Eu (space group Cmme, antiferromagnetic in r²SCAN+D4), hcp Mg (space group P6_3/mmc) and rhombohedral Sb (space group R-3m).", "Magnetism: undecided, since the lowest states are too close to rank with confidence. One has a net moment of 7.0 μB per formula unit, and the results here are for another, which is antiferromagnetic, with no net moment. Spins are parallel out to 4.69 Å, and opposed in all of the Eu–Eu pairs at 7.67 Å and in none at 8.12 Å. The spins form alternating (001) layers, 7.7 Å apart. The moments within atomic spheres, whose radii are about 0.4 of each atom's shortest bond and so grow with it, are Eu ±6.92 μB.", "This is the lowest state found from four collinear starts. On the structure relaxed from parallel spins, rougher runs with fewer k-points give the states these energies in meV per Eu, by the share of Eu–Eu pairs that are opposed: this order (none at 4.69 Å and all at 7.67 Å), −0.5; parallel, 0; 2/3 at 4.69 Å and none at 7.67 Å, +5.8; 2/3 at 4.69 Å and all at 7.67 Å, +6.5. With the full k-points, and relaxed only where that promised a gain, this state lies 0.6 meV per Eu below parallel spins. Relaxing this order promised next to no gain, so its structure is the one to which the parallel start relaxed.", "Band gap (r²SCAN+D4): 0.16 eV, indirect. The least direct gap is 0.28 eV. That is in the zone of the magnetic cell, which is twice as large as the crystal's primitive cell and folds its bands. But r²SCAN puts europium's filled 4f states too high, so the real gap may be much wider."], "on_the_method": {"caveats": ["The least direct gap is 0.28 eV. That is in the zone of the magnetic cell, which is twice as large as the crystal's primitive cell and folds its bands. But r²SCAN puts europium's filled 4f states too high, so the real gap may be much wider."]}}, "run_times": {"this_calculation": ["r²SCAN+D4 single point, 5 runs (spin-polarised): from 5 s (5 atoms, 75 k-points) to 15 s (5 atoms, 864 k-points) on 4 vCPUs (AMD EPYC), summing to 49 s.", "r²SCAN+D4 single point, 3 runs (10 atoms, spin-polarised): from 8 s to 18 s (both of those: 144 k-points, light settings) on 16 vCPUs, summing to 41 s.", "r²SCAN+D4 relaxation (5 atoms, 144 k-points, spin-polarised, 3 steps): 9 s on 4 vCPUs (AMD EPYC).", "r²SCAN+D4 relaxation (5 atoms, 320 k-points, spin-polarised, 4 steps): 10 s on 16 vCPUs (Intel Xeon).", "r²SCAN+D4 single point with band energies, 2 runs (10 atoms, 432 k-points, spin-polarised): 11 s (bands at 11 k-points) and 14 s (bands at 69 k-points) on 16 vCPUs (AMD EPYC).", "Together these used 24 vCPU-minutes."]}}